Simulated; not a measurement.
{"formula": "Ag6MnCl12", "space_group": "R-3", "property": "plasma frequency and Fermi velocity", "method": {"name": "r²SCAN+U+rVV10 (U = 1.7 eV on Mn)", "program": "The DFT code and BoltzTraP2 26.3.1", "known_error": "In our tests on 28 metals, its plasma frequencies missed the measured ones by 13% in the median and were mostly too high, most of all in the magnets Fe and FeSn, at 1.7 and 2.6 times the measured."}, "notes": ["BoltzTraP2 interpolated the bands from 742 irreducible k-points. The sums over the Fermi surface are at 300 K, without spin–orbit coupling. The plasma frequency is Drude's, unscreened. All electrons are taken to have one mean free path λ, which isn't calculated. Correlations that make electrons heavier are left out.", "These figures depend on the U, and this method can leave a real Mott insulator metallic.", "These are the figures of the magnetic order that is given, and can change much with that order.", "The remaining notes are on the crystal's structure and ground state.", "r²SCAN+U+rVV10 can choose the wrong magnetic order, or give one to a crystal that really has none."], "caution": "The crystal's structure or ground state is in some doubt; see the notes after the results.", "structure": {"cell": {"a": 11.263, "c": 11.739}, "sites": [["Ag", "18f", 0.0321, 0.2644, 0.6642], ["Mn", "3a", 0, 0, 0], ["Cl", "18f", 0.0093, 0.1971, 0.3806], ["Cl", "18f", 0.0014, 0.1777, 0.8811]], "relaxed_in": "r²SCAN+U+rVV10 (U = 1.7 eV on Mn)", "starting_structure": "a calculated one from the Alexandria database"}, "values": {"plasma_frequency_eV": 0.81, "rms_fermi_velocity_1e5_m_per_s": 1.38, "resistivity_times_mean_free_path_1e-16_ohm_m2": 121, "lowest_plasma_frequency_eV": 0.77, "highest_plasma_frequency_eV": 0.83, "resistivity_times_mean_free_path_along_best_axis_1e-16_ohm_m2": 121, "resistivity_times_mean_free_path_along_worst_axis_1e-16_ohm_m2": 122, "spin_polarisation_of_current_percent": 88}, "ground_state": {"method": "r²SCAN+U+rVV10", "program": "dft", "energy_above_hull_meV_per_atom": 29, "magnetic_order": "ferromagnetic"}, "notes_on_the_results": {"notes": ["The plasma frequency is 0.83 eV in the ab plane and 0.77 along c, with a root mean square of 0.81.", "The resistivity times λ is 121 × 10⁻¹⁶ Ω m² in the ab plane and 122 along c, with a harmonic mean of 121.", "The mean plasma frequency is 0.78 eV for the majority spin and 0.20 eV for the minority spin, which add in squares. In these sums the two spins have 0.20 and 0.10 states per eV and atom, with root-mean-square velocities of 1.64 and 0.58 × 10⁵ m/s. With one relaxation time, the current's spin polarisation is 88%, in favour of the majority spin.", "The remaining notes are on the crystal's structure and ground state.", "The crystal's relaxation moved far from the starting structure.", "The crystal's strongest bonds, judged by their lengths, formed layers before its relaxation, and now form a three-dimensional network.", "The crystal comes out as a metal with its U, which suits insulators: a U favours moments, and an order of charges or orbitals that would open a gap can be missed."]}, "run_times": {"this_property": ["r²SCAN+U+rVV10 single point with band energies, 12 runs (19 atoms, 432 k-points, spin-polarised): from 24 s (bands at 32 k-points) to 2.1 min (bands at 160 k-points) on 16 vCPUs, summing to 14 min.", "BoltzTraP2, band interpolation and Boltzmann transport, 4 runs (19 atoms, 11 bands): from 2 s (32 irreducible k-points) to 4 s (742 irreducible k-points) on 4 vCPUs (AMD EPYC), summing to 10 s.", "Together these used 3.8 vCPU-hours."]}}